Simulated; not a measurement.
{"material": "amorphous Ti₉₀Ta₁₀ oxide", "family": "amorphous high-κ oxides", "design": {"base": "Ti", "second": "Ta", "second_percent": 10, "third": null, "third_percent": 0, "fourth": null, "fourth_percent": 0, "nitrogen": 0}, "nominal_atomic_percent": {"O": 67.21, "Ta": 3.28, "Ti": 29.51}, "method": "One cell of this glass, which learned potentials quenched from the melt and DFT then relaxed. One cell's values scatter about the glass's. Springs kept the hot anions from pairing. So fast a quench leaves more disorder than a real glass has, and the composition may really crystallise or unmix. VASP then calculated the cells in r²SCAN+rVV10 at one k-point, without spin. A cell counts as relaxed if no force is over 0.15 eV/Å. A learned potential proposes how the ions follow a strain or a field, and directions in which it slides are pinned. That can leave one cell's modulus a fifth too high. The moduli are Voigt's averages, an upper bound. Neighbours are counted within 1.32 times the cation's usual distance to its three nearest anions, and their means are over the cations. The mean bond length averages each kind of bond's median. The formation energy is from the elements' crystals and molecules, whose runs had their own cutoff and k-meshes, with no correction. The electrons' responses are plain r²SCAN's. The spectrum is of independent electrons on a finer mesh, with the empty bands raised by HSE06's shift. Tauc's line is fitted where α is 30,000 to 200,000 per cm, and no gap is given where it ends well below the cells' lowest transitions. The index is at 633 nm, from ε∞ in a finite field, with that spectrum's dispersion.", "check_against_measurements": {"summary": "Against measurements on dense films and bulk glasses of oxides and oxynitrides, this method's mean error, and its root-mean-square error in a change, were: density 1% low and 5% (45 cases); Young's modulus 18% low and 21% (29 cases); index 1% high and 3% (34 cases); dielectric constant κ 3% low and 37% (76 cases); Tauc gap 13% low and 23% (31 cases, and 1 with no value). Over amorphous materials of all sorts, they were 1% high and 2% for 50 bond lengths, and 1% high and 13% for 53 coordination numbers. No formation energy or thermal conductivity was compared.", "properties": {"density": {"bar": "met", "least_change_taken_as_resolved": "12%"}, "Young's modulus": {"bar": "missed, with an error in a change of 21% (23% among films), against a bar of 11% and 64% for predicting no change", "least_change_taken_as_resolved": "26%"}, "refractive index": {"bar": "missed, with an error in a change of 4.1% among films, against a bar of 3.5% and 19% for predicting no change", "least_change_taken_as_resolved": "7%"}, "dielectric constant κ": {"bar": "missed, with an error in a change of 37% (45% among films), against a bar of 15% and 90% for predicting no change", "least_change_taken_as_resolved": "57%"}, "Tauc gap": {"bar": "missed, with an error in a change of 23%, against a bar of 9% and 39% for predicting no change", "least_change_taken_as_resolved": "26%"}, "mean bond length": {"bar": "missed, with an error in a change of 2.7% among films, against a bar of 2% and 22% for predicting no change", "least_change_taken_as_resolved": "4%"}, "mean coordination number": {"bar": "missed, with an error in a change of 13% (15% among films), against a bar of 10% and 69% for predicting no change", "least_change_taken_as_resolved": "17%"}}}, "atoms_in_the_cell": {"O": 68, "Ta": 4, "Ti": 29}, "density_g_per_cm3": 4.474, "youngs_modulus_gpa": 96.728, "mean_coordination": 5.424, "mean_bond_length_angstrom": 1.934, "formation_energy_ev_per_atom": -3.25, "bulk_modulus_gpa": 85.599, "shear_modulus_gpa": 36.872, "failures": [], "structure_from_the_learned_potential": {"cubic_cell_side_angstrom": 10.542, "positions_angstrom": {"O": [[4.145, 2.004, 3.951], [6.145, 6.224, 6.769], [8.365, 7.748, 7.316], [5.866, 8.626, 7.82], [1.745, 7.964, 10.135], [3.65, 2.802, 7.091], [9.699, 7.703, 4.869], [8.445, 0.54, 10.538], [10.448, 0.781, 6.069], [3.659, 1.929, 1.287], [5.069, 7.188, 3.707], [4.937, 0.079, 6.282], [9.824, 2.512, 4.309], [7.695, 8.392, 9.878], [0.041, 9.377, 8.366], [2.94, 6.871, 8.502], [1.269, 1.013, 3.085], [9.925, 3.874, 9.535], [1.857, 9.044, 4.531], [2.608, 3.521, 9.779], [7.89, 0.34, 5.579], [10.378, 6.601, 8.474], [2.075, 1.303, 8.669], [1.853, 3.249, 4.883], [0.51, 1.988, 0.253], [5.111, 10.358, 1.369], [7.371, 6.138, 3.209], [7.823, 0.079, 8.0], [3.459, 5.333, 6.426], [5.516, 7.471, 0.897], [1.049, 7.094, 6.404], [6.769, 5.157, 1.086], [4.728, 1.316, 9.306], [3.274, 8.277, 1.609], [1.267, 3.86, 7.478], [1.845, 3.695, 1.975], [0.831, 7.503, 2.451], [10.084, 1.494, 8.407], [6.882, 8.566, 5.249], [2.281, 9.273, 7.327], [7.541, 2.974, 9.888], [5.944, 2.547, 5.859], [8.265, 3.084, 6.751], [2.157, 10.509, 0.773], [8.915, 6.672, 0.798], [9.159, 0.149, 3.247], [8.963, 2.613, 1.678], [5.795, 3.939, 8.057], [7.058, 8.643, 2.529], [4.449, 4.453, 2.529], [2.382, 0.766, 5.854], [4.298, 9.853, 3.819], [5.773, 4.898, 4.745], [10.022, 5.016, 3.043], [7.848, 5.678, 9.12], [8.129, 5.57, 5.607], [4.915, 3.88, 10.381], [0.581, 5.574, 0.529], [10.16, 9.231, 0.459], [10.408, 4.981, 5.836], [5.231, 6.491, 9.142], [3.091, 5.855, 0.771], [1.794, 5.866, 4.146], [4.038, 7.94, 5.99], [6.321, 2.614, 2.123], [4.041, 9.169, 9.73], [7.654, 3.481, 3.991], [6.719, 0.616, 3.388]], "Ta": [[1.121, 0.252, 7.517], [6.27, 4.427, 2.856], [3.822, 7.332, 10.299], [4.898, 8.592, 2.494]], "Ti": [[9.737, 5.685, 9.92], [6.683, 4.088, 6.387], [6.47, 6.693, 4.864], [1.805, 4.777, 5.855], [3.473, 4.106, 1.012], [3.356, 9.508, 5.477], [1.744, 1.758, 1.519], [1.224, 8.821, 1.075], [9.129, 2.211, 10.453], [0.99, 2.987, 8.954], [7.363, 7.013, 1.473], [0.949, 7.535, 4.36], [1.314, 7.792, 8.166], [6.596, 9.821, 6.708], [6.599, 4.426, 9.767], [8.968, 9.669, 9.611], [7.023, 7.338, 8.491], [8.3, 1.851, 3.12], [4.318, 1.797, 5.779], [5.077, 1.33, 2.601], [7.793, 9.77, 3.908], [1.035, 5.455, 2.258], [4.35, 6.643, 7.226], [4.184, 2.939, 8.81], [0.986, 1.688, 4.704], [9.297, 4.325, 4.534], [3.917, 0.213, 10.524], [9.569, 6.703, 6.411], [8.761, 1.348, 6.938]]}}, "structure_relaxed_by_dft": {"cubic_cell_side_angstrom": 10.59, "positions_angstrom": {"O": [[4.183, 1.951, 3.949], [6.176, 6.265, 6.789], [8.427, 7.743, 7.342], [5.955, 8.693, 7.854], [1.773, 8.013, 10.19], [3.688, 2.772, 7.129], [9.743, 7.674, 4.87], [8.542, 0.558, 10.527], [10.489, 0.732, 6.083], [3.65, 1.97, 1.26], [5.117, 7.211, 3.721], [4.956, 0.08, 6.318], [9.839, 2.488, 4.359], [7.762, 8.428, 9.905], [0.052, 9.431, 8.424], [2.965, 6.912, 8.538], [1.263, 1.024, 3.083], [10.004, 3.903, 9.6], [1.836, 9.078, 4.621], [2.623, 3.543, 9.802], [7.889, 0.393, 5.574], [10.443, 6.641, 8.576], [2.086, 1.291, 8.731], [1.843, 3.213, 4.912], [0.514, 2.011, 0.238], [5.086, 10.428, 1.412], [7.4, 6.194, 3.224], [7.914, 0.076, 7.989], [3.46, 5.323, 6.45], [5.526, 7.533, 0.895], [1.021, 7.145, 6.464], [6.78, 5.219, 1.089], [4.741, 1.34, 9.375], [3.286, 8.315, 1.619], [1.291, 3.871, 7.504], [1.847, 3.723, 1.964], [0.857, 7.529, 2.481], [10.166, 1.542, 8.384], [6.924, 8.631, 5.271], [2.284, 9.299, 7.386], [7.593, 3.042, 9.967], [5.954, 2.598, 5.863], [8.295, 3.105, 6.743], [2.169, 10.557, 0.772], [8.94, 6.712, 0.832], [9.161, 0.148, 3.262], [9.021, 2.586, 1.696], [5.83, 3.97, 8.094], [7.046, 8.715, 2.534], [4.477, 4.449, 2.515], [2.379, 0.758, 5.897], [4.27, 9.777, 3.915], [5.815, 4.94, 4.761], [10.056, 4.983, 3.092], [7.889, 5.718, 9.182], [8.166, 5.569, 5.632], [4.936, 3.905, 10.416], [0.57, 5.639, 0.576], [10.232, 9.247, 0.477], [10.465, 5.0, 5.866], [5.271, 6.526, 9.173], [3.131, 5.887, 0.734], [1.765, 5.871, 4.187], [4.068, 7.949, 6.063], [6.38, 2.673, 2.095], [4.078, 9.222, 9.768], [7.684, 3.516, 3.972], [6.707, 0.651, 3.379]], "Ta": [[1.137, 0.258, 7.548], [6.299, 4.49, 2.868], [3.855, 7.385, 10.336], [4.91, 8.651, 2.523]], "Ti": [[9.779, 5.722, 10.006], [6.723, 4.133, 6.409], [6.498, 6.748, 4.888], [1.811, 4.743, 5.881], [3.475, 4.141, 0.99], [3.357, 9.522, 5.559], [1.744, 1.756, 1.508], [1.261, 8.84, 1.107], [9.171, 2.253, 10.504], [0.994, 2.992, 8.988], [7.374, 7.061, 1.477], [0.95, 7.561, 4.392], [1.323, 7.827, 8.23], [6.645, 9.892, 6.729], [6.614, 4.482, 9.806], [9.07, 9.687, 9.676], [7.073, 7.383, 8.523], [8.311, 1.867, 3.137], [4.361, 1.792, 5.791], [5.107, 1.437, 2.531], [7.764, 9.85, 3.899], [1.012, 5.447, 2.307], [4.361, 6.62, 7.262], [4.209, 2.962, 8.847], [0.969, 1.648, 4.721], [9.331, 4.304, 4.599], [3.927, 0.214, 10.565], [9.634, 6.715, 6.428], [8.811, 1.351, 6.924]]}}, "run_times": ["melt and quench on the learned potential PET-MAD-S 1.6, 5 runs (97 to 101 atoms): 3,330 to 7,803 s each on 4 vCPUs (AMD EPYC, Intel Xeon).", "r²SCAN+rVV10 relaxation in VASP, 6 runs (97 to 101 atoms): 473 to 4,375 s each on 16 vCPUs (AMD EPYC, Intel Xeon).", "r²SCAN response to a field in VASP, 4 runs (97 to 101 atoms): 1,013 to 1,618 s each on 16 vCPUs (AMD EPYC, Intel Xeon).", "r²SCAN+rVV10 force constants in VASP, 4 runs (97 to 101 atoms): 468 to 3,274 s each on 16 vCPUs (AMD EPYC, Intel Xeon).", "r²SCAN+rVV10 elastic constants in VASP, 6 runs (97 to 101 atoms): 1,169 to 4,273 s each on 16 vCPUs (AMD EPYC, Intel Xeon).", "HSE06 levels in VASP, 4 runs (97 to 101 atoms): 150 to 363 s each on 16 vCPUs (AMD EPYC, Intel Xeon).", "r²SCAN optical spectrum in VASP, 4 runs (97 to 101 atoms): 526 to 618 s each on 16 vCPUs (AMD EPYC, Intel Xeon).", "melt and quench on the learned potential PET-MAD-S 1.6 (with VASP's single points, to correct its pressure) (97 atoms): 6,139 s on 4 vCPUs (AMD EPYC)."]}